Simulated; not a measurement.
{"formula": "CsMnAs", "space_group": "P4/nmm", "property": "lattice thermal conductivity", "of": {"temperature_K": 600}, "method": {"name": "the phonons' Boltzmann equation with three-phonon, four-phonon and isotope scattering but none by spins, and wave-like tunnelling between branches, on forces from r²SCAN+rVV10", "program": "The DFT code, phono3py 4.13 and FourPhonon 1.3, with our own scripts for the force constants", "known_error": "In our tests near 300 K, some in PBEsol, crystals that were too anharmonic for this method or had imaginary modes came out at 0.3 to 4 times the measured value."}, "notes": ["The crystal is taken as perfectly ordered, and any mixing of its elements on one kind of site, as in a solid solution, would usually lower the conductivity, and greatly if their masses differ widely.", "The forces are those of the antiferromagnetic state that was calculated, at 0 K. Heat that the spins carry is left out, and so is their scattering of phonons. That scattering would lower the lattice's part, above all where the spins are disordered. In our test at 300 K, MnF₂, MnO and MnTe, and NiO and Fe₂O₃ with a U, came out at 0.7 to 1.4 times their measured conductivities, but Cr₂O₃ at 3.4 times.", "Wavevectors q are in the reciprocal axes of the conventional cell.", "The remaining notes are on the crystal's structure and ground state.", "Without a U, the gap in r²SCAN+rVV10 of a compound with moments on an open d shell can be several times too narrow.", "r²SCAN+rVV10 can choose the wrong magnetic order, or give one to a crystal that really has none."], "caution": "Some of these results are doubtful; see the notes after them.", "values": {"conductivity_W_per_m_K": null}, "structure": {"origin_choice": 2, "cell": {"a": 4.388, "c": 8.78}, "sites": [["Cs", "2c", 0.25, 0.25, 0.3536], ["Mn", "2a", 0.75, 0.25, 0], ["As", "2c", 0.25, 0.25, 0.8412]], "relaxed_in": "r²SCAN+rVV10", "starting_structure": "a calculated one from the Materials Project"}, "ground_state": {"method": "r²SCAN+rVV10", "program": "dft", "energy_above_hull_meV_per_atom": 0, "magnetic_order": "antiferromagnetic"}, "notes_on_the_results": {"notes": ["The conductivity isn't settled, since in displacements as large as thermal motion's at 600 K the cubic forces are 31.4% of the harmonic ones, and we trust force constants of the lattice at rest only up to 30%. Its phonons' widths are on average 2.9% of their frequencies. The fitted force constants give no imaginary phonon.", "The solution itself came to 1.38 W/(m K), as a mean over directions. That and the figures below may be far off, and count as no values. In our tests, crystals that were too anharmonic mostly came out at 0.4 to 0.9 times their measured conductivities, but CuI at 4 times. The force constants were fitted to the forces in 54 randomly displaced supercells, with Born charges found by perturbation theory with PBEsol+U, on the crystal as relaxed in that, with a U of 3.9 eV on Mn.", "By direction, the solution came to 1.77 W/(m K) in the plane of a and b, and 0.60 along c. Across weak bonds the value is the least sure: in three layered crystals, other random supercells moved it by 11 to 24%, and the ratio of the best direction to the worst by up to 37%.", "The heat capacity is 1.46 MJ/(m³ K). In displacements as large as classical thermal motion's, the cubic forces are 31% of the harmonic ones. The strongest bonds set that figure, which says little of a loosely held atom. Over all the modes, most of which carry little heat, the phonons' widths are on average 2.9% of their frequencies. Four-phonon collisions make 17% of the scattering of those that carry the heat.", "Half of the heat is carried by phonons below 42 cm⁻¹, and nine tenths below 108, in a spectrum that reaches 229. Half is carried by free paths of over 9.9 nm, in modes that hold 2.7% of the heat capacity. Half is carried by phonons that are faster than 1.5 km/s, and half by those that live longer than 6.0 ps. These medians follow whichever modes still carry the heat, so more scattering can raise them. Those figures are of the mean over directions. In the worst one, half of the heat is carried by modes that hold 1.1% of the heat capacity, and the carriers' velocities have a median component that way of 0.86 km/s, and their lifetimes a median of 7.2 ps. In the best, those are 1.8%, 1.3 km/s and 5.8 ps.", "By frequency, in steps of 20 cm⁻¹ from zero, the shares of the heat are 19, 29, 20, 13, 5, 5, 2 and 2%, with 4% above 160. By branch, counted from the lowest at each wavevector, the first 6 carry 24, 20, 25, 3, 5 and 5%, and the other 12 together 18%.", "These are the 8 modes with the largest shares of the heat on this mesh of 2,601 wavevectors, each with its number of equivalent wavevectors, its frequency, speed and lifetime, and their joint share: branch 3 at q = (1/17, 0, 0), ×4, 16 cm⁻¹, 3.5 km/s, 66 ps, 4.5%; branch 3 at q = (1/17, 0, 1/9), ×8, 19 cm⁻¹, 3.2 km/s, 19 ps, 1.8%; branch 2 at q = (1/17, 0, 0), ×4, 11 cm⁻¹, 2.4 km/s, 56 ps, 1.7%; branch 3 at q = (1/17, 1/17, 0), ×4, 22 cm⁻¹, 3.4 km/s, 30 ps, 1.7%; branch 3 at q = (1/17, 1/17, 1/9), ×8, 25 cm⁻¹, 3.2 km/s, 18 ps, 1.6%; branch 3 at q = (0, 0, 1/9), ×2, 10 cm⁻¹, 2.3 km/s, 110 ps, 1.4%; branch 1 at q = (1/17, 0, 1/9), ×8, 10 cm⁻¹, 1.5 km/s, 64 ps, 1.4%; branch 2 at q = (1/17, 1/17, 0), ×4, 15 cm⁻¹, 2.3 km/s, 54 ps, 1.3%. The modes nearest Γ also stand for the longer waves that the mesh misses, so their shares, and those of the lowest frequencies, depend on the mesh. The four-phonon rates are sampled at random, so the lifetime and share of a mode that is scattered mostly that way can be far off.", "It would be 26% higher without four-phonon scattering, the same with one isotope of each element, and 3% lower by relaxation times, which treat every collision as resisting the flow. Tunnelling between modes gives 5% of it, or 0.06 W/(m K), which is left out of the shares of the heat above. Our own correction for the longest sound waves, which phono3py's mesh samples poorly, gives 7% of the conductivity. In grains of 100 nm, whose walls scatter every phonon, it is 1.13 W/(m K), or 82% as much. That includes 0.06 W/(m K) of tunnelling, which was calculated again with the walls' scattering added to the modes' widths. Of the heat in those grains, tunnelling aside, half is carried below 47 cm⁻¹ and nine tenths below 117, and the lowest three branches carry 63%. With tunnelling, the conductivity within such a grain is 1.46 W/(m K) along a, 1.46 along b and 0.48 along c. Tunnelling isn't calculated again for the mean values without four-phonon scattering and with one isotope of each element, but is held at 0.06 W/(m K).", "By the fitted force constants, the lowest optical mode at Γ is 62 cm⁻¹, moving the atoms mostly perpendicular to c, with 95% of its kinetic energy on Cs; and the lowest mode of the waves that double the cell, at Z, is 26 cm⁻¹, moving the atoms mostly perpendicular to c, with 41% of its kinetic energy on Cs, 34% on As and 26% on Mn. Under 40 cm⁻¹ the fit can be off by tens of cm⁻¹, and can hide a weak instability. A mode can be low because its atoms are heavy, so these shares needn't show which atom is held most loosely.", "A separate calculation of its harmonic spectrum, by frozen waves, found no imaginary mode at its own wavevectors."]}, "run_times": {"this_property": ["Drawing of randomly displaced supercells: 1 s on 4 vCPUs (AMD EPYC).", "r²SCAN+rVV10 single point, 58 runs (spin-polarised): from 14 s (36 atoms, 6 k-points) to 99 s (60 atoms, 18 k-points) on 16 vCPUs, summing to 26 min.", "PBEsol+U single point, 2 runs (12 atoms, spin-polarised): 12 s (32 k-points) and 17 s (144 k-points) on 4 vCPUs (AMD EPYC).", "PBEsol+U relaxation (12 atoms, 32 k-points, spin-polarised, 5 steps): 17 s on 4 vCPUs (AMD EPYC).", "PBEsol+U single point with band energies (12 atoms, 144 k-points, bands at 64 k-points, spin-polarised): 14 s on 16 vCPUs (AMD EPYC).", "PBEsol+U single point with band energies, 5 runs (12 atoms, 144 k-points, spin-polarised): from 16 s (bands at 6 k-points) to 25 s (bands at 9 k-points) on 4 vCPUs (AMD EPYC), summing to 1.9 min.", "PBEsol+U DFPT permittivity and Born charges with their ground state (12 atoms, 64 k-points, further k-points of its own for the field's response, spin-polarised): 42 s on 16 vCPUs (AMD EPYC).", "phono3py and FourPhonon, phonon Boltzmann transport with three-phonon scattering and randomly sampled four-phonon processes, after a fit of force constants to given forces (6 atoms, 2,601 three-phonon q-points): 2.5 min on 16 vCPUs (Intel Xeon).", "Together these used 8.0 vCPU-hours."]}}